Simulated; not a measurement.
{"formula": "Rh4GeSi3", "space_group": "Pm", "property": "optical response and colour of a metal", "method": {"name": "r²SCAN", "program": "dft", "known_error": "In our tests on 21 metals, its reflectance near 633 nm missed the measured one by 4 percentage points in the median, but by 19 to 28 in copper, TiN and AuAl₂, and in an earlier test by 38 in VN."}, "notes": ["The spectrum is that of independent particles, without local fields or spin–orbit coupling. The free electrons' damping isn't calculated, but taken as 0.1 eV. The transitions between bands are smeared by 0.1 eV, and their lifetimes, which would smooth peaks and dips, are left out.", "A reflectance is a flat surface's at normal incidence, and the colour is that of its mirror reflection in daylight. They and ε are means over polarisations. The film is free-standing and has that mean ε, and the sunlight is AM1.5G. The sphere is far smaller than the wavelength, and a value for a range is a mean over photon energy.", "The lowest plasmon is taken as the first energy at which ε₁ rises through zero with an ε₂ under 2, or under 5 if that zero is sharp. The strongest peak of energy loss can lie far higher. Over 8 eV ε₁ often grazes zero, so the plasmon can be many eV wide, and another zero could have counted. Its energy hasn't been tested against measurement."], "structure": {"cell": {"a": 5.579, "b": 3.13, "c": 6.413, "beta": 90.17}, "sites": [["Rh", "1a", 0, 0, 0], ["Rh", "1a", 0.4952, 0, 0.0907], ["Rh", "1b", 0.0054, 0.5, 0.6048], ["Rh", "1b", 0.4975, 0.5, 0.5058], ["Ge", "1a", 0.8157, 0, 0.357], ["Si", "1a", 0.315, 0, 0.741], ["Si", "1b", 0.1889, 0.5, 0.2399], ["Si", "1b", 0.6855, 0.5, 0.8569]], "relaxed_in": "r²SCAN", "starting_structure": "a calculated one from the Open Quantum Materials Database"}, "values": {"unscreened_plasma_energy_of_free_electrons_eV": 2.58, "least_unscreened_plasma_energy_over_polarisations_eV": 1.29, "polarisation_of_plasmon_and_onset": "in the direction in which the crystal conducts best", "lowest_plasmon_eV": 21.14, "interband_onset_eV": null, "reflectance_percent": {"450 nm": 50, "550 nm": 46, "633 nm": 44, "650 nm": 43}, "permittivity_at_633_nm": {"ε1": 19, "ε2": 12}, "interband_ε2": {"0.5 eV": 25, "0.75 eV": 10, "1 eV": 6.7, "1.25 eV": 6.8, "1.5 eV": 7.7, "2 eV": 13, "3 eV": 18, "5 eV": 11}, "colour_CIELAB": {"L*": 74, "a*": -1, "b*": -4, "C*": 4}, "sunlight_absorbed_by_an_opaque_piece_percent": 55, "daylight_through_a_10_nm_film_percent": 23, "width_of_hyperbolic_range_eV": 0.44, "absorption_of_a_small_sphere_in_water_um2_per_um3": {"400 to 700 nm": 7.9, "700 to 1350 nm": 4.4}, "mean_interband_ε2_from_800_to_2500_nm": 9.7}, "ground_state": {"method": "r²SCAN", "program": "dft", "energy_above_hull_meV_per_atom": 10, "magnetic_order": "none"}, "notes_on_the_results": {"notes": ["The free electrons' plasma energy is 2.58 eV (3.6 along b, 2.3 nearly perpendicular to the ab plane and 1.3 at 3° from a). The plasmon is given for light polarised in the direction in which the crystal conducts best. That polarisation's ε₁ first rises through zero at 1.16 eV, but with an ε₂ of 7.5 that is too damped to count as a plasmon. The lowest zero that is sharp, or has little loss, is the plasmon at 21.14 eV.", "Up to 8 eV, the mean ε₂ of the transitions between bands has a local peak of 21 at 2.6 eV. For light polarised in the direction in which the crystal conducts best, the ε₂ of the transitions between bands is already over 1 at 0.3 eV, the lowest energy that is looked at, so no onset is given. A clear window, in which it stays under 1 just above the plasmon, is looked for only where the plasmon lies under 5 eV.", "At 633 nm, by axis, ε is 11 + 10i along b, 22 + 12i at 12° from a and 24 + 15i at 12° from c. Depending on the polarisation, the reflectance runs from 38 to 48%, a contrast of 11 points by the unrounded values.", "Between 0.5 and 5 eV, a small sphere of it in water absorbs with its most prominent peak at 1.09 eV, where its cross-section for each volume is 6.4 μm² per μm³ and ε is −2.8 + 7.5i for the polarisation that absorbs most. By 5 eV that cross-section has risen further, to 33. The sphere's plasmon needs ε₁ near −3.5 and a small ε₂.", "From 0.55 eV to 0.99 eV the crystal is hyperbolic: ε₁ is negative for one polarisation and positive for another, and in both larger in size than ε₂. The loss matters least at 0.80 eV, where ε is −25 + 14i along b and 14 + 3.9i along a. Its lower end is set by the negative ε₁, and just beyond it ε is −52 + 53i along b. Its upper end is set by the negative ε₁, and just beyond it ε is −7.6 + 7.9i along b."]}, "run_times": {"this_property": ["r²SCAN single point with independent-particle optics (8 atoms, 512 k-points, 105 bands, k·p interpolation between the k-points): 2.3 min on 4 vCPUs (AMD EPYC)."]}}